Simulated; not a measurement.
{"formula": "CaNiCu11", "space_group": "C2/m", "property": "orbital make-up of the electronic states", "method": {"name": "r²SCAN, with Löwdin's projections of the states", "program": "our DFT code", "known_error": "In our tests on 61 crystals, our DFT code and VASP agreed within 0.05 eV on a centre and 1 point on a share nine times in ten, but another choice of orbitals often changes a share by 10 to 60% of itself, and typically moves a centre by 0.1 eV, or by 0.3 for an early metal's d and 0.7 for a metal's p."}, "notes": ["Our DFT code projects the states on free atoms' orbitals, made orthogonal by Löwdin's method, and our own script averages over energy, so counts and shares are approximate.", "A shell's centre is the mean energy of the middle 80% of its filled states, over all its element's atoms, and its marks are the means around their 10% and 90% points. Its count includes its share of the bonds, so a formally empty shell has one too.", "Energies are from the Fermi level, and states are counted down to −12 eV. A shell may have gaps between its marks, so its centre is a mean and needn't be a level. Weight in a distant band can pull a mark far out, and the centre too.", "Densities of states are of both spins, and are converged to about 5%, except beside narrow peaks and in dips. Those at the Fermi level are averaged over about 0.1 eV, so beside a steep edge they take in its tail.", "The empty d shell of Ca is projected on for the shares, and not for the counts.", "The d shell of Ca is wide enough to take in part of the neighbours' states, so its weight at the Fermi level can be too high."], "caution": "Some of these results are doubtful; see the notes after them.", "values": {"filled_shells": {"Ni 3d": {"electrons_per_atom": 9.0, "centre_eV": -1.56, "lower_mark_eV": -3.7, "upper_mark_eV": -0.7}, "Cu 3d": {"electrons_per_atom": 9.8, "centre_eV": -3.01, "lower_mark_eV": -4.4, "upper_mark_eV": -1.8}}, "states_at_the_fermi_level_per_eV_per_atom": 0.36, "mean_states_per_eV_per_atom_in_ranges_from_the_fermi_level": {"−1.5 to 0 eV": 0.73, "−0.3 to 0 eV": 0.38, "0 to 0.3 eV": 0.33, "0 to 1.5 eV": 0.34}, "shares_at_the_fermi_level_percent": {"Cu 3d": 25, "Ni 3d": 14, "Ca 3d": 6, "the rest": 55}, "states_at_the_fermi_level_per_eV_per_atom_of_its_element": {"Ca 3d": 0.28, "Ni 3d": 0.67, "Cu 3d": 0.11}}, "structure": {"cell": {"a": 4.775, "b": 11.815, "c": 6.361, "beta": 111.36}, "sites": [["Ca", "2a", 0, 0, 0], ["Ni", "2c", 0, 0, 0.5], ["Cu", "2d", 0, 0.5, 0.5], ["Cu", "4e", 0.25, 0.25, 0], ["Cu", "8j", 0.1147, 0.387, 0.2276], ["Cu", "8j", 0.1702, 0.1769, 0.3573]], "relaxed_in": "r²SCAN", "starting_structure": "a calculated one from the Alexandria database"}, "ground_state": {"method": "r²SCAN", "program": "our DFT code", "energy_above_hull_meV_per_atom": 26, "magnetic_order": "none"}, "notes_on_the_results": {"notes": ["Within 1.5 eV of the Fermi level the density of states, per eV and atom and averaged over about 0.1 eV, is highest (1.29) at −1.15 eV. Within 1.5 eV of the Fermi level it is lowest (0.30) at +0.45 eV.", "The rest of the states lies in shells that aren't named, such as most elements' outer s, or in no orbital, as between the atoms. At the Fermi level it is so large that the named shells are a poor description. Most metals' empty p shells aren't projected on, so their neighbours' counts and shares take in part of that weight."]}, "run_times": {"this_property": ["Our DFT code, r²SCAN single point with density of states, 2 runs (13 atoms, 486 k-points, 2,816-point k-mesh for the density of states): 64 to 87 s each on 16 vCPUs (AMD EPYC).", "Of these, the runs added for the analysis of the shells (methods run: r²SCAN) used 23 vCPU-minutes.", "Of these, the runs added for the analysis of the Fermi level (methods run: r²SCAN) used 17 vCPU-minutes.", "A calculation may also rest on runs that weren't added for it."]}}